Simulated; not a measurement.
{"formula": "GdMo5O8", "space_group": "P2_1/c", "property": "electric field gradients and quadrupole couplings", "method": {"name": "r²SCAN+U (U = 2.7 eV on Mo)", "program": "our DFT code", "known_error": "In our tests on 74 crystals, none a known magnet or with a U, 83 quadrupole couplings lay typically 10% from the measured ones, but small ones can be far off, and in four salts with nearly degenerate d orbitals Fe's Mössbauer splittings were mostly 1.6 to 3 times too large."}, "notes": ["The gradients are for atoms at rest. Vzz is the tensor's principal value of largest size. A coupling is the size of eQVzz/h, for the isotope's tabulated quadrupole moment Q (Stone, IAEA, INDC(NDS)-0833, 2021). A site's number counts its element's sites in the structure's order.", "Spin–orbit coupling is left out, which can move the gradients at and beside Gd. In our tests it moved some heavy elements' by next to nothing, and Bi's in Bi₂Se₃ by over half.", "The gradient at Gd is less sure than the known error says: in our tests on three metals, Gd's was 0.4 to 1.6 times the measured one.", "The gradients are those of the magnetic state, whose order, uneven filling of the orbitals or slight distortion can give a site a gradient or an asymmetry that the structure's symmetry forbids. Where it makes a site's atoms differ, the largest is given. An NQR line leaves out the hyperfine field of that order, which would split it.", "The remaining notes are on the crystal's structure and ground state.", "In r²SCAN+U, our DFT code puts Mo₂O₃, of which our lists have no measured sample, 0.2 eV per Mo below a mixture of Mo and MoO₂, with the metal at its fitted energy. VASP, whose U acts on other orbitals, puts it 0.1 eV above. So the energy of a reaction in which trivalent Mo changes its valence is unsure by a few tenths of an eV per Mo, which can bear on the energy above the hull.", "The gap in r²SCAN+U may be too narrow, but a U on Mo or W can also open a gap in a crystal that is really a metal.", "r²SCAN+U can choose the wrong magnetic order, or give one to a crystal that really has none."], "caution": "Some of these results are doubtful; see the notes after them.", "values": {"sites": {"Gd": {"Vzz_1e21_V_per_m2": -15.0, "asymmetry": 0.68, "isotope": "155Gd", "quadrupole_coupling_size_MHz": 462, "highest_NQR_line_MHz": 248}, "Mo1": {"Vzz_1e21_V_per_m2": 3.84, "asymmetry": 0.95, "isotope": "95Mo", "quadrupole_coupling_size_MHz": 2.04, "highest_NQR_line_MHz": 0.544}, "Mo2": {"Vzz_1e21_V_per_m2": 4.42, "asymmetry": 0.54, "isotope": "95Mo", "quadrupole_coupling_size_MHz": 2.35, "highest_NQR_line_MHz": 0.67}, "Mo3": {"Vzz_1e21_V_per_m2": 6.39, "asymmetry": 0.27, "isotope": "95Mo", "quadrupole_coupling_size_MHz": 3.4, "highest_NQR_line_MHz": 1.0}, "Mo4": {"Vzz_1e21_V_per_m2": 5.79, "asymmetry": 0.73, "isotope": "95Mo", "quadrupole_coupling_size_MHz": 3.08, "highest_NQR_line_MHz": 0.852}, "Mo5": {"Vzz_1e21_V_per_m2": -8.78, "asymmetry": 0.29, "isotope": "95Mo", "quadrupole_coupling_size_MHz": 4.67, "highest_NQR_line_MHz": 1.38}, "O1": {"Vzz_1e21_V_per_m2": -3.4, "asymmetry": 0.32, "Vzz_axis": "at 77° to its shortest bond (to Mo)", "isotope": "17O", "quadrupole_coupling_size_MHz": 2.1, "highest_NQR_line_MHz": 0.619}, "O2": {"Vzz_1e21_V_per_m2": 3.49, "asymmetry": 0.98, "isotope": "17O", "quadrupole_coupling_size_MHz": 2.16, "highest_NQR_line_MHz": 0.573}, "O3": {"Vzz_1e21_V_per_m2": -1.84, "asymmetry": 0.39, "Vzz_axis": "at 59° to its shortest bond (to Mo)", "isotope": "17O", "quadrupole_coupling_size_MHz": 1.14, "highest_NQR_line_MHz": 0.332}, "O4": {"Vzz_1e21_V_per_m2": 3.0, "asymmetry": 0.59, "Vzz_axis": "at 20° to its shortest bond (to Mo)", "isotope": "17O", "quadrupole_coupling_size_MHz": 1.85, "highest_NQR_line_MHz": 0.525}, "O5": {"Vzz_1e21_V_per_m2": 3.21, "asymmetry": 0.98, "isotope": "17O", "quadrupole_coupling_size_MHz": 1.99, "highest_NQR_line_MHz": 0.527}, "O6": {"Vzz_1e21_V_per_m2": -2.92, "asymmetry": 0.76, "Vzz_axis": "at 68° to its shortest bond (to Mo)", "isotope": "17O", "quadrupole_coupling_size_MHz": 1.81, "highest_NQR_line_MHz": 0.498}, "O7": {"Vzz_1e21_V_per_m2": -2.36, "asymmetry": 0.67, "Vzz_axis": "at 56° to its shortest bond (to Mo)", "isotope": "17O", "quadrupole_coupling_size_MHz": 1.46, "highest_NQR_line_MHz": 0.409}, "O8": {"Vzz_1e21_V_per_m2": -1.85, "asymmetry": 0.35, "Vzz_axis": "at 57° to its shortest bond (to Mo)", "isotope": "17O", "quadrupole_coupling_size_MHz": 1.14, "highest_NQR_line_MHz": 0.335}}}, "structure": {"cell": {"a": 8.182, "b": 8.972, "c": 10.298, "beta": 109.91}, "sites": [["Gd", "4e", 0.204, 0.0171, 0.4631], ["Mo", "4e", 0.1175, 0.6386, 0.4842], ["Mo", "4e", 0.1077, 0.1256, 0.8147], ["Mo", "4e", 0.2961, 0.6368, 0.2802], ["Mo", "4e", 0.3014, 0.1199, 0.1252], ["Mo", "4e", 0.5073, 0.6397, 0.5813], ["O", "4e", 0.095, 0.5043, 0.1415], ["O", "4e", 0.1178, 0.7166, 0.8286], ["O", "4e", 0.0978, 0.2545, 0.4863], ["O", "4e", 0.0858, 0.0006, 0.1444], ["O", "4e", 0.3122, 0.7127, 0.0934], ["O", "4e", 0.2934, 0.2116, 0.3114], ["O", "4e", 0.4842, 0.0044, 0.7577], ["O", "4e", 0.5131, 0.741, 0.9067]], "relaxed_in": "r²SCAN+U (U = 2.7 eV on Mo)", "starting_structure": "a calculated one from the Open Quantum Materials Database"}, "ground_state": {"method": "r²SCAN+U", "program": "our DFT code", "energy_above_hull_meV_per_atom": 200, "magnetic_order": "antiferromagnetic"}, "notes_on_the_results": {"notes": ["By Löwdin's projections, O1's p orbital along the axis of Vzz holds 1.72 electrons, and the two across it 1.63 each on average; O2's p orbital along the axis of Vzz holds 1.60 electrons, and the two across it 1.70 each on average; O5's p orbital along the axis of Vzz holds 1.61 electrons, and the two across it 1.69 each on average. These counts move charge from anions to cations, so they compare only between sites with like neighbours, and to about 0.03 electron. In our tests an imbalance of under 0.2 electron followed the gradient poorly.", "Where the asymmetry is near 1, Vzz's sign and axis say little.", "The remaining notes are on the crystal's structure and ground state.", "The crystal's relaxation moved far from the starting structure.", "The lowest calculated mixture of competing phases rests on the fitted energy of Mo, with which that metal's compounds are usually off by 0.1 eV for each of its atoms, and seldom by over 0.3. Alloys and other metal-rich compounds of Mo are left out in r²SCAN+U, and one of them might lower the mixture.", "The electrons with a U may settle in several states, and this is the lowest that a search found in this cell.", "A U works against bonds between atoms of Mo or W, and favours moments in their place. In this crystal, atoms of Mo or W have moments, and their polyhedra share edges or faces. Not all such neighbours really bond. But if these do, their moments, their couplings and the gap may be false, and a form with shorter bonds may be more stable. An oxide may also seem much more stable than it is: of 36 with such moments, the U lowered the energy above the hull in 28, and by over 100 meV per atom in 11."]}, "run_times": {"this_property": ["Our DFT code, r²SCAN+U single point with electric field gradients (56 atoms, 60 k-points, spin-polarised): 16 min on 16 vCPUs (Intel Xeon).", "Our DFT code, r²SCAN+U single point (56 atoms, 60 k-points, spin-polarised): 11 min on 16 vCPUs (Intel Xeon).", "Together these used 7.1 vCPU-hours."]}}